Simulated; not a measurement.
{"formula": "CoSbP", "space_group": "P2_1/c", "property": "Seebeck coefficient against doping and temperature", "of": {"carriers": "holes"}, "method": {"name": "Boltzmann equation at a constant relaxation time, on HSE06's bands with spin–orbit coupling, as our own script fitted them to its levels and r²SCAN's", "program": "The DFT code and BoltzTraP2 26.3.1", "known_error": "In our tests on 16 doped crystals with gaps under 1 eV in r²SCAN, it missed 66 measured coefficients by 20 μV/K in the median, and nine in ten by under 70."}, "notes": ["BoltzTraP2 interpolated the bands from 604 k-points that symmetry leaves distinct, and misses further points near the edges by about 2 meV.", "The undoped values hang on the gap, and the coefficient above all on the assumption that electrons and holes have the same relaxation time. At 300 K they hold only for a perfect crystal, since a real one's defects can outnumber so few carriers.", "Each mass is that of one parabolic band with as many holes and the same conductivity or Seebeck coefficient. Those are of the holes alone, and count the undoped crystal's own among them.", "The values without an axis are for grains of all orientations side by side. In so low a symmetry the axes are the conductivity's principal ones, which are found anew at each doping and temperature.", "While one sign of carrier conducts, the coefficient depends on how the relaxation time changes with energy, and not on its length. The second set of values has scattering in proportion to the density of states, which in doped crystals missed measurements by more, nearly always falling short, and sometimes had the wrong sign.", "Doping only moves the Fermi level in the static crystal's bands, which is crude at 10²¹ per cm³. Phonon drag and polarons are left out, and whether the crystal can be so doped or so heated isn't calculated.", "The remaining notes are on the crystal's structure and ground state.", "r²SCAN puts the magnetic metals Cr, Fe and Co too low in energy beside many of their compounds, so one that has been made can seem unstable, most of all where that element is among its competing phases."], "caution": "Some of these results are doubtful; see the notes after them.", "values": {"net_doping_per_cm3": [1e+18, 1e+19, 1e+20, 1e+21], "seebeck_coefficient_microvolt_per_K": {"300 K": [442, 253, 87, 36], "600 K": [166, 285, 160, 70], "900 K": [102, 152, 209, 101]}, "seebeck_coefficient_with_scattering_by_density_of_states_microvolt_per_K": {"300 K": [399, 212, 59, 14], "600 K": [240, 258, 104, 16], "900 K": [180, 190, 137, 23]}, "seebeck_coefficient_by_axis_microvolt_per_K": {"best conducting": {"300 K": [441, 252, 88, 31], "600 K": [196, 294, 160, 63], "900 K": [166, 206, 210, 93]}, "second": {"300 K": [441, 248, 82, 38], "600 K": [310, 308, 152, 73], "900 K": [-180, 248, 210, 108]}, "third": {"300 K": [449, 270, 100, 49], "600 K": [-135, 181, 181, 87], "900 K": [231, -118, 200, 120]}}, "conductivity_over_relaxation_time_1e18_per_ohm_m_s": {"300 K": [0.088, 0.87, 8.6, 68], "600 K": [0.5, 1.0, 8.1, 65], "900 K": [2.3, 2.6, 7.9, 62]}, "conductivity_over_relaxation_time_by_axis_1e18_per_ohm_m_s": {"best conducting": {"300 K": [0.16, 1.6, 16, 120], "600 K": [0.9, 1.8, 15, 120], "900 K": [3.9, 4.4, 15, 110]}, "second": {"300 K": [0.079, 0.78, 7.3, 51], "600 K": [0.35, 0.82, 6.7, 49], "900 K": [1.6, 1.8, 6.3, 48]}, "third": {"300 K": [0.022, 0.22, 2.6, 30], "600 K": [0.26, 0.33, 2.6, 30], "900 K": [1.5, 1.5, 2.9, 29]}}, "undoped_seebeck_coefficient_microvolt_per_K": {"300 K": 214, "600 K": 128, "900 K": 96}, "undoped_seebeck_coefficient_with_scattering_by_density_of_states_microvolt_per_K": {"300 K": 330, "600 K": 223, "900 K": 178}, "undoped_seebeck_coefficient_by_axis_microvolt_per_K": {"best conducting": {"300 K": 195, "600 K": 159, "900 K": 160}, "second": {"300 K": 492, "600 K": 297, "900 K": -186}, "third": {"300 K": -144, "600 K": -176, "900 K": 228}}, "undoped_conductivity_over_relaxation_time_1e18_per_ohm_m_s": {"300 K": 0.011, "600 K": 0.47, "900 K": 2.3}, "undoped_conductivity_over_relaxation_time_by_axis_1e18_per_ohm_m_s": {"best conducting": {"300 K": 0.02, "600 K": 0.84, "900 K": 3.8}, "second": {"300 K": 0.0074, "600 K": 0.32, "900 K": 1.6}, "third": {"300 K": 0.0047, "600 K": 0.26, "900 K": 1.5}}, "undoped_carriers_of_each_sign_per_cm3": {"300 K": 8.3e+16, "600 K": 3.8e+18, "900 K": 2e+19}, "fermi_level_below_the_valence_band_top_eV": {"300 K": [-0.07, 0.0, 0.11, 0.39], "600 K": [-0.12, -0.06, 0.08, 0.38], "900 K": [-0.1, -0.09, 0.04, 0.36]}, "conductivity_mass_in_electron_masses": {"300 K": [0.32, 0.32, 0.33, 0.41], "600 K": [0.33, 0.33, 0.35, 0.43], "900 K": [0.36, 0.36, 0.37, 0.46]}, "seebeck_mass_in_electron_masses": {"300 K": [0.7, 0.69, 0.66, 1.2], "600 K": [0.7, 0.7, 0.73, 1.2], "900 K": [0.8, 0.8, 0.84, 1.2]}, "highest_power_factor_over_relaxation_time_1e10_W_per_m_K2_s": {"300 K": 10, "600 K": 32, "900 K": 63}, "doping_at_that_power_factor_per_cm3": {"300 K": 7e+20, "600 K": 8e+20, "900 K": 1e+21}, "seebeck_coefficient_at_that_power_factor_microvolt_per_K": {"300 K": 46, "600 K": 78, "900 K": 101}, "with_a_coefficient_of_at_least_100_microvolt_per_K": {"highest_power_factor_over_relaxation_time_1e10_W_per_m_K2_s": {"300 K": 7.4, "600 K": 27}, "doping_at_that_power_factor_per_cm3": {"300 K": 4e+19, "600 K": 4e+20}, "seebeck_coefficient_at_that_power_factor_microvolt_per_K": {"300 K": 138, "600 K": 100}}, "gap_of_these_bands_eV": 0.28}, "structure": {"cell": {"a": 6.02, "b": 5.94, "c": 6.021, "beta": 114.91}, "sites": [["Co", "4e", 0.2014, 0.0183, 0.2026], ["Sb", "4e", 0.3442, 0.6271, 0.1401], ["P", "4e", 0.1443, 0.1419, 0.8342]], "relaxed_in": "r²SCAN", "starting_structure": "a calculated one from the Alexandria database"}, "ground_state": {"method": "r²SCAN", "program": "dft", "energy_above_hull_meV_per_atom": 34, "magnetic_order": "none"}, "notes_on_the_results": {"notes": ["The bands are r²SCAN's, corrected by a fit to HSE06's own levels at 52 k-points. Near the edges the fit misses a point that is left out of it by about 15 meV, on average.", "The bands have a gap of 0.28 eV, against a gap of 0.20 eV in r²SCAN with spin–orbit coupling. HSE06 was made self-consistent on a thin k-mesh, which can widen a narrow gap by about 0.05 eV.", "Within 0.3 eV of their top, the valence bands have maxima at a point near k = (0.4, 0, −0.35) (2 valleys) and at a point near k = (0.32, 0, 0.25) (2 valleys, 0.25 eV lower). Here k is in the reciprocal axes of the conventional cell. Valleys with a barrier of under 15 meV between them count as one.", "The undoped crystal's own electrons and holes change the coefficient by 10 μV/K or more up to 10¹⁹ per cm³ at 600 K and up to 10²⁰ at 900 K, and the second set's often at heavier doping and lower temperature too. Those values hang on the gap, and on giving electrons and holes the same relaxation time.", "The highest power factor is sought among the dopings of 10¹⁷ to 10²¹ per cm³ that give the coefficient the carriers' own sign, and leave the Fermi level within 0.5 eV of the gap. At 900 K it is still rising at one of those limits. At 300 and 600 K its coefficient is under 100 μV/K in size, so the carriers' own conduction of heat would leave a poor thermoelectric.", "The remaining notes are on the crystal's structure and ground state.", "In r²SCAN, a gap as narrow as this crystal's is often half the real one, or less."]}, "run_times": {"this_property": ["r²SCAN+SOC single point with band energies, 11 runs (12 atoms, 90 k-points): from 18 s (bands at 23 k-points) to 51 s (bands at 98 k-points) on 16 vCPUs, summing to 6.2 min.", "Gaussian-process model of a hybrid's correction to the bands, 4 runs: 1 to 2 s each on 4 vCPUs (AMD EPYC), summing to 6 s.", "HSE06+SOC single point with band energies, 4 runs (12 atoms, 3×3×3 k-mesh, light settings): from 97 s (bands at 9 k-points) to 3.5 min (bands at 12 k-points) on 16 vCPUs, summing to 11 min.", "BoltzTraP2, band interpolation and Boltzmann transport (12 atoms, 8 bands, 604 irreducible k-points): 26 s on 4 vCPUs (AMD EPYC).", "BoltzTraP2, band interpolation and search for valleys (12 atoms, 8 bands, 604 irreducible k-points): 23 s on 4 vCPUs (AMD EPYC).", "Together these used 4.7 vCPU-hours."]}}